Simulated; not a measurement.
{"formula": "BaGeTeO6", "space_group": "P-6c2", "property": "orbital make-up of the electronic states", "method": {"name": "r²SCAN, with Löwdin's projections of the states", "program": "our DFT code", "known_error": "In our tests on 61 crystals, our DFT code and VASP agreed within 0.05 eV on a centre and 1 point on a share nine times in ten, but another choice of orbitals often changes a share by 10 to 60% of itself, and typically moves a centre by 0.1 eV, or by 0.3 for an early metal's d and 0.7 for a metal's p."}, "notes": ["Our DFT code projects the states on free atoms' orbitals, made orthogonal by Löwdin's method, and our own script averages over energy, so counts and shares are approximate.", "A shell's centre is the mean energy of the middle 80% of its filled states, over all its element's atoms, and its marks are the means around their 10% and 90% points. Its count includes its share of the bonds, so a formally empty shell has one too.", "What a shell has below the lowest energy that is counted, as in the 2s bands of N, O and F, is left out, so its count can be short.", "Energies are from the valence-band top, and states are counted down to −12 eV, or −17 for Ba 5p, Ge 4s and Te 5s. A shell may have gaps between its marks, so its centre is a mean and needn't be a level. Weight in a distant band can pull a mark far out, and the centre too.", "The shares of the highest filled and the lowest empty state are means over any states that are degenerate with them. Those within 0.3 eV can differ, since a flatter band nearby can outweigh that state.", "The rest of the states lies in shells that aren't named, such as most elements' outer s, or in no orbital, as between the atoms. At the lowest empty state it is so large that the named shells are a poor description. Most metals' empty p shells aren't projected on, so their neighbours' counts and shares take in part of that weight.", "The empty d shell of Ba is projected on for the shares, and not for the counts.", "The d shell of Ba is wide enough to take in part of the neighbours' states, so its weight in the filled states can be too high.", "These states are calculated without spin–orbit coupling, which would split Ba 5p and Te 5p.", "The remaining notes are on the crystal's structure and ground state.", "The gap in r²SCAN is typically 20 to 30% too narrow, by our tests."], "values": {"filled_shells": {"Ba 5p": {"electrons_per_atom": 5.9, "centre_eV": -9.63, "lower_mark_eV": -9.9, "upper_mark_eV": -8.1}, "Ge 4s": {"electrons_per_atom": 0.6, "centre_eV": -7.01, "lower_mark_eV": -9.6, "upper_mark_eV": -5.8}, "Ge 4p": {"electrons_per_atom": 0.9, "centre_eV": -3.95, "lower_mark_eV": -5.7, "upper_mark_eV": -2.3}, "Te 5s": {"electrons_per_atom": 0.7, "centre_eV": -9.09, "lower_mark_eV": -10.0, "upper_mark_eV": -7.1}, "Te 5p": {"electrons_per_atom": 1.3, "centre_eV": -4.72, "lower_mark_eV": -5.7, "upper_mark_eV": -3.1}, "O 2p": {"electrons_per_atom": 5.1, "centre_eV": -1.94, "lower_mark_eV": -5.6, "upper_mark_eV": -0.3}}, "shares_within_0.3_eV_of_the_valence_band_top_percent": {"O 2p": 96, "Ba 5d": 1, "the rest": 2}, "shares_within_0.3_eV_of_the_conduction_band_bottom_percent": {"O 2p": 33, "Te 5s": 22, "Ge 4s": 6, "Ba 5d": 1, "the rest": 38}, "shares_of_the_highest_filled_state_percent": {"O 2p": 97, "the rest": 3}, "shares_of_the_lowest_empty_state_percent": {"O 2p": 29, "Te 5s": 20, "Ge 4s": 6, "the rest": 44}}, "structure": {"cell": {"a": 5.109, "c": 11.666}, "sites": [["Ba", "2b", 0, 0, 0.25], ["Ge", "2c", "1/3", "2/3", 0], ["Te", "2e", "2/3", "1/3", 0], ["O", "12l", 0.0039, 0.3885, 0.093]], "relaxed_in": "r²SCAN", "starting_structure": "a calculated one from the Open Quantum Materials Database"}, "ground_state": {"method": "r²SCAN", "program": "our DFT code", "energy_above_hull_meV_per_atom": 0, "magnetic_order": "none"}, "notes_on_the_results": {"notes": ["The highest energy at which Ba 5p holds most of the states is −9.34 eV, with no empty range between that and the next filled states."]}, "run_times": {"this_property": ["Our DFT code, r²SCAN single point with density of states, 2 runs (18 atoms, 108 k-points, 845-point k-mesh for the density of states): 16 to 25 s each on 16 vCPUs.", "Of these, the runs added for the analysis of the shells used 4.3 vCPU-minutes.", "Of these, the runs added for the analysis of the band edges used 6.7 vCPU-minutes."]}}